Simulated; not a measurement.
{"formula": "Sr2Pd6In", "space_group": "C2/m", "property": "Bader charges", "method": {"name": "r²SCAN, with Bader's analysis of the density", "program": "our DFT code", "known_error": "In our tests on over 100 crystals, our DFT code's and VASP's mean charges of an element differed by 0.01 e in the median, and by about 0.3 e at most, in perchlorates, where our DFT code's match a calculation with all the electrons."}, "notes": ["A Bader charge is not an oxidation state: in a salt it's usually smaller, and in an alloy it also counts how the atoms share the space.", "Our own script averages the atoms' charges, and gives any maximum of the density on a bond between two like atoms of a non-metal or metalloid to those atoms.", "Electrons between the atoms, as in an electride, count as an atom's unless the density has a maximum there."], "structure": {"cell": {"a": 10.022, "b": 5.816, "c": 6.441, "beta": 104.36}, "sites": [["Sr", "4i", 0.3601, 0, 0.171], ["Pd", "4i", 0.1159, 0, 0.6718], ["Pd", "8j", 0.1395, 0.2608, 0.326], ["In", "2a", 0, 0, 0]], "relaxed_in": "r²SCAN", "starting_structure": "a calculated one from the Alexandria database"}, "values": {"mean_charges_e": {"Sr": 1.37, "Pd": -0.52, "In": 0.4}, "mean_basin_volumes_Å3": {"Sr": 18.0, "Pd": 21.1, "In": 19.3}}, "ground_state": {"method": "r²SCAN", "program": "our DFT code", "energy_above_hull_meV_per_atom": 61, "magnetic_order": "none"}, "run_times": {"this_property": ["Our DFT code, r²SCAN single point with Bader charges (9 atoms, 540 k-points): 13 s on 16 vCPUs (AMD EPYC)."]}}